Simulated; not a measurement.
{"formula": "Mg2Pd3", "space_group": "C2/m", "property": "relaxed structure and formation energy", "method": {"name": "r²SCAN", "program": "our DFT code", "known_error": "On alloys and other crystals with few anions or none in our tests, it missed measured formation enthalpies by 0.05 eV per atom and volumes by 1.5% on average. Its competing phases and elements may have used any of our builds. Put on one zero, their energies agreed within 0.13 meV per atom in nine of ten, but about one magnetic run in fifty ended in another state."}, "notes": ["A learned potential took the relaxation's first steps, and DFT finished it. No distortion of lower symmetry was looked for, except any that an order of spins or orbitals brings, so the crystal may be unstable against one.", "The hull is built from a list of measured and predicted phases of these elements, in the same method. Most of those were relaxed by a learned potential and then loosely by DFT, which in a few left the potential's cell as it was.", "In our tests the cohesive energies of 22 transition metals missed by 0.4 eV per atom on average, and a compound carries its elements' errors in proportion.", "The states at the Fermi level are averaged over about 0.1 eV.", "A label such as Mg1 counts that element's sites, in the structure's order.", "The formation energy is relative to hcp Mg and fcc Pd (ferromagnetic in r²SCAN, unlike the real metal; the moments lower that metal by about 10 meV per Pd atom)."], "values": {"formation_energy_eV_per_atom": -0.652, "energy_above_hull_meV_per_atom": 0, "cohesive_energy_eV_per_atom": 3.8, "band_gap_eV": 0.0, "states_at_fermi_level_per_eV_per_atom": 0.26, "unenhanced_sommerfeld_coefficient_mJ_per_K2_per_mol_of_atoms": 0.6, "density_g_per_cm3": 7.92, "volume_Å3_per_atom": 15.43, "magnetic_order": "none", "dimensions_of_bonding": 3, "is_polar": false, "nearest_neighbours_Å": {"Mg–Pd": 2.64, "Pd–Pd": 2.74}, "neighbours": {"Mg1": "8 Pd at 2.64 to 2.74 Å and 4 Mg at 3.08 Å", "Mg2": "10 Pd at 2.67 to 2.82 Å and 2 Mg at 3.08 Å", "Pd1": "6 Mg (2 at 2.69 and 4 at 2.78 Å) and 6 Pd (2 at 2.74 and 4 at 2.94 Å) [cuboctahedron]", "Pd2": "8 Pd (2 at 2.74, 2 at 2.78 and 4 at 2.85 Å) and 4 Mg at 2.82 Å [cuboctahedron]", "Pd3": "7 Mg at 2.66 to 2.82 Å and 5 Pd (1 at 2.78, 2 at 2.99 and 2 at 3.01 Å)", "Pd4": "6 Mg at 2.64 to 2.80 Å and 6 Pd (2 at 2.85, 2 at 2.94 and 2 at 3.01 Å)"}, "lowest_mixture_of_other_formulas": [{"formula": "Mg3Pd5", "space_group": "Pbam", "share_of_atoms": 0.8, "formation_energy_eV_per_atom": -0.628, "structure_is_from": "the Materials Project"}, {"formula": "MgPd", "space_group": "Pm-3m", "share_of_atoms": 0.2, "formation_energy_eV_per_atom": -0.717, "structure_is_from": "the Materials Project"}], "energy_above_that_mixture_meV_per_atom": -6}, "structure": {"cell": {"a": 14.36, "b": 4.211, "c": 5.474, "beta": 111.24}, "sites": [["Mg", "4i", 0.1982, 0, 0.1118], ["Mg", "4i", 0.4079, 0, 0.6692], ["Pd", "2a", 0, 0, 0], ["Pd", "2c", 0, 0, 0.5], ["Pd", "4i", 0.2051, 0, 0.6172], ["Pd", "4i", 0.3925, 0, 0.1639]], "relaxed_in": "r²SCAN", "before_relaxation": {"source": "a guess, made by putting other elements into another crystal's structure, and relaxing or resizing it with learned potentials", "space_group": "C2/m", "cell": {"a": 14.336, "b": 4.222, "c": 5.46, "beta": 110.81}, "sites": [["Mg", "4i", 0.1977, 0, 0.1116], ["Mg", "4i", 0.4083, 0, 0.6688], ["Pd", "2a", 0, 0, 0], ["Pd", "2c", 0, 0, 0.5], ["Pd", "4i", 0.2057, 0, 0.6181], ["Pd", "4i", 0.3916, 0, 0.1608]]}}, "notes_on_the_results": {"notes": ["An estimate puts this formula's other structure higher. It rests on a stored DFT result in ABINIT's r²SCAN, shifted by a fit to the scale of our DFT code's r²SCAN. Only the shift depends on a structure that a learned potential relaxed. The nearest is in space group P4/mmm, and is estimated to lie about 60 meV per atom higher.", "The relaxed crystal is itself among the listed phases, one built by analogy with a form of Mg₄PdAu₅.", "No lower state came from starting with parallel or opposed spins.", "Its electrons could fill whole bands, but these overlap the next by at least 1.47 eV."]}, "run_times": {"relaxation_and_ground_state": ["The learned potential PET-MAD, first guess at the structure, which DFT may not use (10 atoms): 9 s on 4 vCPUs (Intel Xeon).", "Our DFT code, r²SCAN single point, 5 runs (10 atoms): from 12 s (240 k-points, light settings) to 16 s (72 k-points, spin-polarised) on 4 vCPUs (AMD EPYC), summing to 68 s.", "Our DFT code, r²SCAN single point, 8 runs: from 4 s (10 atoms, 200 k-points, spin-polarised, light settings) to 33 s (20 atoms, 144 k-points, spin-polarised, light settings) on 16 vCPUs (AMD EPYC), summing to 2.0 min.", "Our DFT code, r²SCAN relaxation (10 atoms, 243 k-points, 5 steps): 13 s on 16 vCPUs (AMD EPYC).", "Our DFT code, r²SCAN single point with band energies (10 atoms, 315 k-points, bands at 433 k-points): 15 s on 16 vCPUs (AMD EPYC).", "Together these used 45 vCPU-minutes."]}}